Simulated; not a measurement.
{"formula": "CaCoAs2O7", "space_group": "P2_1/c", "property": "electronic permittivity and Born charges", "method": {"name": "HSE06 perturbation theory, with the ions held, on the structure from r²SCAN+U (U = 2.3 eV on Co), in its magnetic order", "program": "dft", "known_error": "In our tests of HSE06 on 15 magnetic insulators, beside four in which it gave no value or didn't finish, the electronic permittivity was typically 6% from the measured one, and no crystal's mean error was much over 10%, except in two compounds of Eu, whose values were 20 and 51% too high."}, "notes": ["The indices and the reflectance, at normal incidence, hold well below the gap and above the vibrations, and the polarisability is by Clausius and Mossotti's relation. A single permittivity is a mean over directions, and the single index and the reflectance follow from the mean electronic permittivity. The principal indices are listed lowest first, and the birefringence is their spread.", "Tensors have x along a and y in the plane of a and b, and a Born tensor is that of the atom at its site's listed position, with a row for each direction of the field. An element's sites are numbered in the structure's order.", "The structure's stability wasn't tested in HSE06.", "The remaining notes are on the crystal's structure and ground state.", "In our tests on oxides, the gap in r²SCAN with a U missed measured ones by 0.5 eV on average, and was about as often too wide as too narrow.", "r²SCAN+U can choose the wrong magnetic order, or give one to a crystal that really has none."], "structure": {"cell": {"a": 7.372, "b": 8.98, "c": 9.332, "beta": 111.06}, "sites": [["Ca", "4e", 0.2424, 0.0637, 0.0541], ["Co", "4e", 0.3024, 0.0504, 0.6908], ["As", "4e", 0.0847, 0.7361, 0.7735], ["As", "4e", 0.4902, 0.7013, 0.0512], ["O", "4e", 0.0767, 0.6368, 0.6201], ["O", "4e", 0.1244, 0.2311, 0.6954], ["O", "4e", 0.1649, 0.5874, 0.2882], ["O", "4e", 0.2562, 0.6439, 0.9343], ["O", "4e", 0.3515, 0.1884, 0.5388], ["O", "4e", 0.4772, 0.0856, 0.3021], ["O", "4e", 0.4965, 0.6184, 0.5981]], "relaxed_in": "r²SCAN+U (U = 2.3 eV on Co)", "starting_structure": "a calculated one from the Materials Project"}, "values": {"electronic_permittivity": 3.08, "refractive_index": 1.75, "principal_refractive_indices": [1.735, 1.761, 1.765], "birefringence": 0.029, "reflectance_below_the_gap": 0.075, "electronic_polarisability_Å3_per_formula_unit": 14.1, "electronic_permittivity_tensor": [[3.11, 0, -0.02], [0, 3.1, 0], [-0.02, 0, 3.01]], "born_charges_e": [{"site": "Ca", "mean": 2.58, "tensor": [[2.45, 0.02, 0.03], [-0.04, 2.68, 0.07], [0.11, -0.2, 2.62]]}, {"site": "Co", "mean": 2.37, "tensor": [[2.45, -0.14, -0.38], [0.04, 2.64, -0.12], [-0.41, -0.11, 2.01]]}, {"site": "As1", "mean": 3.6, "tensor": [[3.79, -0.13, 0.53], [0.27, 3.34, 0.36], [0.32, -0.13, 3.68]]}, {"site": "As2", "mean": 3.61, "tensor": [[3.68, 0.46, 0.06], [-0.21, 3.51, -0.16], [0.2, 0.39, 3.64]]}, {"site": "O1", "mean": -1.72, "tensor": [[-1.55, 0.19, 0.08], [0.13, -1.66, -0.59], [0.11, -0.67, -1.95]]}, {"site": "O2", "mean": -1.71, "tensor": [[-2.49, 0.24, 0.16], [0.27, -1.44, 0.09], [0.01, 0.12, -1.19]]}, {"site": "O3", "mean": -1.69, "tensor": [[-1.49, 0.5, 0.06], [0.58, -2.27, 0.01], [0.16, -0.21, -1.29]]}, {"site": "O4", "mean": -1.86, "tensor": [[-1.97, 0.07, -1.1], [0.08, -1.25, 0.3], [-1.09, 0.22, -2.36]]}, {"site": "O5", "mean": -1.71, "tensor": [[-1.96, 0, 0.63], [-0.24, -1.6, 0.31], [0.58, 0.25, -1.56]]}, {"site": "O6", "mean": -1.72, "tensor": [[-1.47, 0.39, 0.04], [0.34, -1.77, -0.51], [0.08, -0.44, -1.93]]}, {"site": "O7", "mean": -1.75, "tensor": [[-1.43, -0.1, -0.11], [-0.1, -2.19, 0.39], [-0.07, 0.49, -1.64]]}]}, "ground_state": {"method": "r²SCAN+U", "program": "dft", "energy_above_hull_meV_per_atom": 11, "magnetic_order": "antiferromagnetic"}, "run_times": {"this_property": ["HSE06 single point (44 atoms, 6 k-points, spin-polarised): 9.5 min on 16 vCPUs (AMD EPYC).", "HSE06 DFPT permittivity and Born charges with their ground state (44 atoms, 6 k-points, further k-points of its own for the field's response, spin-polarised): 22 min on 32 vCPUs (Intel Xeon).", "Together these used 14 vCPU-hours."]}}